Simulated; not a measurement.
{"formula": "Pb2ScTaO6", "space_group": "Fm-3m", "property": "relaxed structure and formation energy", "method": {"name": "r²SCAN", "program": "dft", "known_error": "On oxides and halides in our tests, it missed measured formation enthalpies by 0.07 eV per atom and volumes by 1% on average. Its competing phases and elements may have used any of our builds. Put on one zero, their energies agreed within 0.13 meV per atom in nine of ten, but about one magnetic run in fifty ended in another state."}, "notes": ["The values with spin–orbit coupling rest on a further run, with no atom moved. All the others leave it out. In our tests on four compounds of Pb, formation energies lay 0.12 eV per atom below measured enthalpies on average without the coupling, and 0.03 below with it.", "The hull is built from a list of measured and predicted phases of these elements, in the same method. Most of those were relaxed by a learned potential and then loosely by DFT, which in a few left the potential's cell as it was.", "In our tests the cohesive energies of 22 transition metals missed by 0.4 eV per atom on average, and a compound carries its elements' errors in proportion.", "Without spin–orbit coupling, which lowers free atoms of Tl, Pb, Bi and Po, the cohesive energy is too high.", "The formation energy is relative to fcc Pb, hcp Sc (ferromagnetic in r²SCAN, unlike the real metal; the moments lower that metal by about 40 meV per Sc atom), bcc Ta and O₂ molecules.", "A real form can lie above another if it is made at high pressure or temperature. DFT can also misrank two forms, as r²SCAN puts rutile above anatase, and hcp Co above bcc.", "In a wide-gap oxide of Ti, V, Nb, Ta, Mo or W, the gap in r²SCAN is typically 0 to 15% below the measured edge of absorption, by our tests.", "With spin–orbit coupling a gap in r²SCAN is usually too narrow, so it needn't be nearer the real one than the gap without."], "caution": "Some of these results are doubtful; see the notes after them.", "structure": {"cell": {"a": 8.132}, "sites": [["Pb", "8c", 0.25, 0.25, 0.25], ["Sc", "4a", 0, 0, 0], ["Ta", "4b", 0.5, 0.5, 0.5], ["O", "24e", 0.2563, 0, 0]], "relaxed_in": "r²SCAN", "before_relaxation": {"source": "a calculated one from the Materials Project", "space_group": "Fm-3m", "cell": {"a": 8.211}, "sites": [["Pb", "8c", 0.25, 0.25, 0.25], ["Sc", "4a", 0, 0, 0], ["Ta", "4b", 0.5, 0.5, 0.5], ["O", "24e", 0.2562, 0, 0]]}}, "values": {"formation_energy_eV_per_atom": -2.573, "energy_above_hull_meV_per_atom": 37, "cohesive_energy_eV_per_atom": 6.04, "band_gap_eV": 3.07, "gap_is_direct": true, "least_direct_gap_eV": 3.07, "density_g_per_cm3": 9.09, "volume_Å3_per_atom": 13.45, "magnetic_order": "none", "formation_energy_with_spin_orbit_eV_per_atom": -2.502, "band_gap_with_spin_orbit_eV": 2.66, "least_direct_gap_with_spin_orbit_eV": 2.66, "dimensions_of_bonding": 3, "is_polar": false, "nearest_neighbours_Å": {"Ta–O": 1.98, "Sc–O": 2.08, "Pb–O": 2.88}, "neighbours": {"Pb": "12 O at 2.88 Å [PbO₁₂ cuboctahedron]", "Sc": "6 O at 2.08 Å [ScO₆ octahedron]", "Ta": "6 O at 1.98 Å [TaO₆ octahedron]", "O": "1 Ta at 1.98 Å, 1 Sc at 2.08 Å (Ta–O–Sc 180°) and 4 Pb at 2.88 Å"}, "shortest_distances_of_other_pairs_Å": {"Pb–Sc": 3.52, "Pb–Ta": 3.52}, "lowest_mixture_of_other_formulas": [{"formula": "Pb14Ta10O39", "space_group": "Amm2", "share_of_atoms": 0.63, "formation_energy_eV_per_atom": -2.374, "structure_is_by_analogy": true}, {"formula": "Sc2O3", "space_group": "Ia-3", "share_of_atoms": 0.25, "formation_energy_eV_per_atom": -3.857, "structure_is_from": "the Materials Project"}, {"formula": "PbO", "space_group": "P4/nmm", "share_of_atoms": 0.12, "formation_energy_eV_per_atom": -1.248, "structure_is_from": "the Materials Project"}], "energy_above_that_mixture_meV_per_atom": 37}, "measured": ["The measured heat capacity is 21.35 J/(K·mol of atoms), without the ferroelectric transition's latent heat, near room temperature, from cooling curves by infrared camera (Lhéritier et al., Journal of the European Ceramic Society, 2021).", "The measured highest Raman-active phonon that isn't an LO mode is 830 cm⁻¹, by Raman scattering, on a single crystal (quoted by Spencer, thesis, 2016)."], "notes_on_the_results": {"notes": ["A learned potential took the relaxation's first steps, and DFT finished it. Its relaxation looked for no distortion of lower symmetry, except any that an order of spins or orbitals brings. A separate calculation of its harmonic phonons, in the same method, gave an imaginary mode. That may mean that the crystal would distort at 0 K. These values are for the structure as given.", "Through its 12 O, Pb shares faces with 6 Pb, 4 Sc and 4 Ta, and corners with 12 Pb. Through its 6 O, Sc shares faces with 8 Pb, and corners with 6 Ta. Through its 6 O, Ta shares faces with 8 Pb, and corners with 6 Sc.", "Another structure of this formula, one from our own calculations in space group R3, lies 25 meV per atom below the crystal. That structure has a formation energy of −2.598 eV per atom and 13.6 Å³ per atom, and is listed with 10 atoms in its primitive cell. On its own mesh of k-points, that structure's gap is 3.7 eV in r²SCAN.", "The relaxed crystal is itself among the listed phases, one from the Materials Project, and the Materials Project or the COD lists a sample in its space group.", "No moments survive from a start with parallel spins.", "The band gap is direct, at X."]}, "run_times": {"relaxation_and_ground_state": ["r²SCAN single point, 3 runs (10 atoms): from 6 s (7×7×7 k-mesh) to 8 s (4×4×4 k-mesh, spin-polarised) on 4 vCPUs (AMD EPYC), summing to 20 s.", "r²SCAN relaxation (10 atoms, 4×4×4 k-mesh, 3 steps): 7 s on 4 vCPUs (AMD EPYC).", "r²SCAN single point with band energies, 2 runs (10 atoms, 4×4×4 k-mesh): 6 s (bands at 17 k-points) and 7 s (bands at 34 k-points) on 4 vCPUs (AMD EPYC).", "r²SCAN+SOC single point with band energies (10 atoms, 4×4×4 k-mesh, bands at 6 k-points): 10 s on 4 vCPUs (AMD EPYC).", "r²SCAN+SOC single point with band energies (10 atoms, 4×4×4 k-mesh, with a search for the band edges over many further k-points): 7 s on 16 vCPUs (AMD EPYC).", "Together these used 5.2 vCPU-minutes."]}}